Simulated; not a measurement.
{"series": "Core levels after adsorption of the hydrides of C, N, O and F on bare Mo(110)", "what_changes": "the element", "about": "These values are gathered from the members' own records, and the series may have further members that aren't given here. A pair of members is compared in the methods that have both. The methods disagree on it if two put it in opposite orders, each by more than any stated margin, and it's otherwise too close to tell if one is within that margin. Signs are counted likewise. A percentage is null where the mean size is within the margin. Agreement between methods doesn't show that they're right.", "quantities": [{"quantity": "shift of the named atom's line from the free molecule's, in eV", "methods_and_checks": ["Plane-wave PAW DFT in VASP 6.6.1, as the difference of total energies with and without a core hole, corrected on a surface for the hole's periodic images. Each functional takes the same structure, which r²SCAN+rVV10 in our DFT code relaxed, mostly from a learned potential's proposal. Each element's binding energies are tied to one measured line, so the functionals' agreement on their size shows little, and it's their changes between members that test them. The runs have a frozen core, and on our test molecules r²SCAN's 2p shifts of Al, Si, P and S were on average 6 to 7% larger than all-electron PySCF's, by up to 0.6 eV, and some metals' were off by as large a share or more. A small shift whose initial- and final-state parts nearly cancel can be off by a larger one. A member with unlike atoms of an element gives the sort that its note names. Unless the quantity names an element, that atom can be of another element from one member to the next, as the one that binds comes first. Outside metals each face has its own zero, its vacuum level, so a change of binding energy between faces includes that of their potentials, and spectra wouldn't show it as it stands. Members can differ in their site and coverage, and their own records have the known errors."], "members": [{"member": "NH3", "note": "1s of N in NH3, bonded to 3 H, and to Mo of the surface; counted from free NH3's N bonded to 3 H", "r²SCAN": -0.76, "RPBE": -0.99, "PBEsol": -0.72}, {"member": "H2O", "note": "1s of O in H2O, bonded to 2 H, and to Mo of the surface; counted from free H2O's O bonded to 2 H", "r²SCAN": -1.62, "RPBE": -1.91, "PBEsol": -1.61}, {"member": "HF", "note": "1s of F in HF, bonded to H, and to Mo of the surface; counted from free HF's F bonded to H; its sort is unchecked against measurements", "r²SCAN": -3.57, "RPBE": -3.83, "PBEsol": -3.53}], "agreement": {"margin": 0.1, "all methods": {"on_each_member's_sign": {"agree": 3, "disagree": 0}, "on_each_pair's_order": {"agree": 3, "disagree": 0}}, "RPBE against r²SCAN": {"on_each_member's_sign": {"agree": 3, "disagree": 0}, "on_each_pair's_order": {"agree": 3, "disagree": 0}, "mean_difference": -0.26, "mean_absolute_difference_as_percent_of_the_mean_size": 13.1, "mean_absolute_difference_in_changes_between_members_as_percent_of_their_mean_size": 2.1}, "PBEsol against r²SCAN": {"on_each_member's_sign": {"agree": 3, "disagree": 0}, "on_each_pair's_order": {"agree": 3, "disagree": 0}, "mean_difference": 0.03, "mean_absolute_difference_as_percent_of_the_mean_size": 1.5, "mean_absolute_difference_in_changes_between_members_as_percent_of_their_mean_size": 1.1}}}, {"quantity": "shift from the substrate's own line, of a surface atom that the species has changed, in eV", "methods_and_checks": ["Plane-wave PAW DFT in VASP 6.6.1, as the difference of total energies with and without a core hole, corrected on a surface for the hole's periodic images. Each functional takes the same structure, which r²SCAN+rVV10 in our DFT code relaxed, mostly from a learned potential's proposal. Each element's binding energies are tied to one measured line, so the functionals' agreement on their size shows little, and it's their changes between members that test them. The runs have a frozen core, and on our test molecules r²SCAN's 2p shifts of Al, Si, P and S were on average 6 to 7% larger than all-electron PySCF's, by up to 0.6 eV, and some metals' were off by as large a share or more. A small shift whose initial- and final-state parts nearly cancel can be off by a larger one. A member with unlike atoms of an element gives the sort that its note names. Unless the quantity names an element, that atom can be of another element from one member to the next, as the one that binds comes first. Outside metals each face has its own zero, its vacuum level, so a change of binding energy between faces includes that of their potentials, and spectra wouldn't show it as it stands. Members can differ in their site and coverage, and their own records have the known errors."], "members": [{"member": "NH3", "note": "3d5/2 of surface Mo bonded to 10 Mo, and to N of the species", "r²SCAN": -0.04, "RPBE": -0.08, "PBEsol": -0.07}, {"member": "H2O", "note": "3d5/2 of surface Mo bonded to 10 Mo, and to O of the species", "r²SCAN": -0.01, "RPBE": -0.04, "PBEsol": -0.03}, {"member": "HF", "note": "3d5/2 of surface Mo bonded to 10 Mo, and to F of the species; its sort is unchecked against measurements", "r²SCAN": -0.07, "RPBE": -0.1, "PBEsol": -0.08}], "agreement": {"margin": 0.1, "all methods": {"on_each_member's_sign": {"agree": 0, "disagree": 0, "too_close_to_tell": 3}, "on_each_pair's_order": {"agree": 0, "disagree": 0, "too_close_to_tell": 3}}, "RPBE against r²SCAN": {"on_each_member's_sign": {"agree": 0, "disagree": 0, "too_close_to_tell": 3}, "on_each_pair's_order": {"agree": 0, "disagree": 0, "too_close_to_tell": 3}, "mean_difference": -0.0333, "mean_absolute_difference_as_percent_of_the_mean_size": null, "mean_absolute_difference_in_changes_between_members_as_percent_of_their_mean_size": null}, "PBEsol against r²SCAN": {"on_each_member's_sign": {"agree": 0, "disagree": 0, "too_close_to_tell": 3}, "on_each_pair's_order": {"agree": 0, "disagree": 0, "too_close_to_tell": 3}, "mean_difference": -0.02, "mean_absolute_difference_as_percent_of_the_mean_size": null, "mean_absolute_difference_in_changes_between_members_as_percent_of_their_mean_size": null}}}]}